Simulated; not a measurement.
{"material": "amorphous SiO₂/largely crystalline HfO₂ with an oxide layer of 50% La and 50% Lu", "family": "dipole layers between amorphous silica and largely crystalline hafnia", "design": {"dopant": "La", "codopant": "Lu", "share": 50}, "added_cations_1e14_per_cm2": {"La": 3.63, "Lu": 3.63}, "method": "Learned potentials made this structure. NEP89 quenched the two films, and PET-MAD relaxed them, and then, with every mass set to 25 u, melted the middle of the stack at 5000 K, held it at 3200 K for 4.5 ps, cooled it to 1400 K in 9 ps and then to 100 K, and relaxed it. r²SCAN at 500 eV (PAW, Γ point, dipole correction) then relaxed it for up to 12 steps, towards 0.12 eV/Å. Atoms tagged 0 stayed where the potentials put them, and those tagged 2 moved as one body. The undoped stacks' and crystalline oxides' values were calculated beforehand in the DFT code, with the same PAW files. A threshold shift is the vacuum step of a blank, which is the same stack with a layer of HfO₂, less this stack's.", "check_against_measurements": "This method missed its check: for six elements, differences between mean shifts were 0.32 V off, where 0.25 was allowed and predicting no change gives 0.44. That supports a large change's direction, and not its size. The other quantities are unchecked. No measured shift was compared for Lu.", "limits": "There is no silicon channel, gate metal or fixed charge, and the layer was put at the interface by hand. The potentials have no explicit long-range electrostatics. PET-MAD's energies favour large dipoles more than r²SCAN's do, so it probably exaggerates differences between layers. The slab's free faces can set its gap. The melt's height is fixed by an assumed volume for each oxide, which the added thickness mostly repeats.", "note": "This is one small glass. Its step scatters from glass to glass by 0.6 to 1.2 V, depending on the layer, so only the mean of many is a prediction. A state's shares are as the DFT code divides it among the atoms, and another division would give other shares.", "zero_of_the_shifts": "The blank only adds HfO₂ to HfO₂, which should shift nothing, yet its vacuum step lies 0.26 ± 0.05 V from that of the stack with no layer, for an unknown cause. So the zero of these shifts is unsure by about that much, and those from the blank were mostly more negative than the measured ones.", "threshold_shift_of_all_cells_V": {"mean": -0.413, "standard_error": 0.068, "cells": 128, "mean_from_the_stack_with_no_layer": -0.148}, "r2SCAN": {"vacuum_step_hafnia_less_silica_eV": -0.79, "slab_gap_eV": 4.308, "highest_filled_state_shares": {"Si": 0.01, "O": 0.92, "Hf": 0.02, "Lu": 0.04, "La": 0.0}, "lowest_empty_state_shares": {"Si": 0.29, "O": 0.59, "Hf": 0.02, "Lu": 0.03, "La": 0.07}, "threshold_shift_V": -1.352, "largest_force_left_eV_per_angstrom": 0.088, "dopants": {"La": {"effective_coordination_number": 4.42, "oxygen_bond_angstrom": 2.362, "share_of_its_oxygens_on_Si": 0.29, "share_of_its_oxygens_on_Hf": 0.57}, "Lu": {"effective_coordination_number": 5.37, "oxygen_bond_angstrom": 2.221, "share_of_its_oxygens_on_Si": 0.47, "share_of_its_oxygens_on_Hf": 0.58}}, "Si_O_Si_bridges": 42, "oxygens_on_one_Si": 12, "O_O_bonds": 0}, "structure_from_the_learned_potentials": {"cell_angstrom": [10.5, 10.5, 29.0], "elements": "Si Si O O O Si O Si Si O O Si O O Si O O O O O O Si O O Si Si Si Si O O O Si O O O O Si O Si O O O O O Si O O O Si O O Si O Si O O Si O O O Si O Si O O O O O Si O Si O Hf O Hf O O O O O O O O O Hf Hf Hf Hf O O O O O O O Hf Hf Hf O O O O O Hf Hf O O O O Hf O Hf O O O Hf O Hf Hf O Hf O O Hf O O O O Hf Hf Hf O Hf O O O O O Hf O Hf O O O O O O Lu O O O La La O Lu Lu La O O Lu O O O La", "tags": "11010011101110000100101101000010011000100000001101111100010111110011101111111111112121212122211211222122222122221212212212121221212111212111122211111111111111111111", "positions_angstrom": [[0.887, 6.042, 10.628], [5.644, 7.452, 9.382], [6.332, 1.3, 5.049], [6.117, 4.793, 12.803], [5.314, 8.679, 8.256], [4.929, 1.329, 5.902], [4.835, 0.15, 12.323], [8.952, 4.624, 10.034], [1.563, 8.143, 12.661], [9.841, 3.925, 6.776], [2.902, 4.972, 16.472], [9.013, 8.679, 12.989], [5.809, 2.271, 11.188], [1.359, 10.039, 5.295], [8.41, 9.022, 7.243], [3.289, 8.158, 5.476], [5.456, 6.79, 6.272], [7.922, 5.271, 11.075], [3.045, 9.826, 7.488], [9.927, 9.384, 6.814], [3.945, 3.109, 12.822], [8.284, 3.799, 7.237], [5.239, 4.676, 10.681], [2.039, 9.657, 12.534], [10.483, 0.13, 5.94], [1.587, 1.165, 15.966], [7.74, 1.018, 5.823], [6.879, 6.454, 6.966], [4.402, 2.863, 5.982], [0.426, 1.409, 6.811], [1.283, 1.975, 11.24], [3.821, 6.833, 6.255], [3.861, 0.31, 5.212], [0.532, 5.134, 18.088], [9.596, 3.326, 10.83], [8.003, 7.577, 6.638], [0.567, 2.962, 7.202], [3.082, 6.84, 7.733], [0.09, 2.125, 10.179], [7.867, 2.301, 6.81], [8.279, 9.181, 8.835], [9.19, 0.723, 5.069], [6.716, 6.516, 8.586], [3.444, 5.372, 5.628], [4.472, 10.071, 8.262], [1.948, 3.514, 6.628], [8.315, 1.71, 15.332], [4.52, 0.171, 9.79], [2.856, 9.693, 5.858], [10.039, 5.782, 9.687], [7.054, 0.062, 10.664], [3.354, 5.776, 8.894], [6.241, 7.268, 10.975], [9.322, 0.948, 14.368], [8.104, 3.951, 8.829], [0.556, 2.949, 8.82], [3.469, 4.04, 6.578], [4.253, 6.772, 9.786], [7.447, 10.14, 6.605], [0.278, 0.555, 15.125], [6.398, 5.648, 11.358], [1.536, 0.149, 17.235], [5.177, 3.582, 11.931], [3.86, 7.402, 18.161], [3.98, 4.497, 8.083], [5.157, 0.792, 7.436], [2.07, 5.388, 9.734], [9.066, 9.085, 11.39], [5.575, 0.663, 10.981], [7.414, 4.981, 6.542], [8.553, 10.067, 10.204], [9.619, 0.801, 9.927], [9.31, 3.824, 18.529], [8.782, 4.589, 16.753], [7.68, 1.243, 19.796], [5.802, 7.761, 20.321], [7.755, 2.5, 18.266], [9.135, 5.294, 19.836], [9.121, 9.156, 16.613], [9.317, 4.607, 14.153], [2.687, 8.635, 16.336], [7.638, 7.382, 18.187], [2.318, 9.462, 23.943], [5.78, 5.271, 19.543], [2.316, 2.778, 22.417], [10.484, 3.665, 12.911], [5.815, 8.027, 22.423], [0.58, 6.555, 19.668], [4.066, 6.624, 21.937], [9.355, 7.768, 20.267], [9.318, 9.458, 23.948], [7.566, 9.146, 22.13], [2.315, 1.402, 23.89], [0.952, 6.736, 15.627], [2.484, 5.259, 19.66], [4.068, 0.113, 23.515], [2.527, 9.069, 18.432], [0.606, 1.249, 19.891], [2.316, 6.652, 23.892], [0.566, 9.145, 22.127], [0.569, 6.624, 21.936], [7.236, 10.192, 18.567], [0.566, 3.895, 22.124], [5.816, 2.779, 22.417], [7.567, 0.111, 23.516], [2.314, 4.21, 23.944], [7.565, 6.626, 21.937], [0.556, 8.118, 18.269], [4.065, 1.374, 21.933], [7.567, 5.362, 23.516], [0.569, 1.374, 21.932], [9.317, 2.778, 22.417], [9.285, 2.528, 20.355], [5.818, 4.207, 23.946], [2.19, 0.032, 19.864], [4.066, 5.362, 23.518], [7.568, 1.374, 21.933], [7.377, 6.39, 19.886], [0.567, 5.361, 23.515], [9.317, 6.649, 23.89], [8.972, 8.943, 18.511], [4.067, 3.896, 22.129], [2.288, 7.79, 20.227], [9.317, 8.028, 22.421], [5.81, 1.956, 20.227], [4.07, 9.148, 22.126], [9.316, 1.398, 23.886], [2.343, 2.592, 20.241], [2.318, 8.028, 22.42], [3.038, 6.855, 15.585], [0.567, 0.113, 23.513], [4.295, 10.184, 18.489], [4.159, 6.401, 19.86], [1.625, 2.739, 16.395], [5.816, 9.456, 23.951], [3.858, 2.544, 18.094], [9.317, 4.208, 23.944], [0.47, 2.644, 18.484], [3.962, 1.315, 19.677], [5.612, 3.482, 15.417], [2.244, 3.755, 18.296], [5.818, 1.396, 23.884], [7.567, 3.896, 22.127], [5.814, 6.647, 23.892], [5.122, 7.075, 15.31], [8.676, 10.04, 13.832], [9.536, 0.058, 19.633], [2.741, 1.05, 12.614], [0.05, 8.229, 13.451], [1.484, 3.819, 14.131], [1.27, 7.538, 11.147], [7.218, 5.104, 15.09], [5.754, 8.605, 17.404], [2.81, 1.194, 14.834], [0.317, 4.798, 15.812], [3.421, 3.359, 15.054], [6.415, 1.591, 16.491], [7.822, 7.672, 13.406], [0.668, 5.228, 11.948], [0.478, 8.785, 15.87], [9.771, 1.797, 13.1], [5.876, 9.987, 15.547], [2.663, 7.361, 13.602], [5.702, 8.78, 13.749]]}, "structure_after_r2SCAN": {"cell_angstrom": [10.5, 10.5, 29.0], "elements": "Si Si O O O Si O Si Si O O Si O O Si O O O O O O Si O O Si Si Si Si O O O Si O O O O Si O Si O O O O O Si O O O Si O O Si O Si O O Si O O O Si O Si O O O O O Si O Si O Hf O Hf O O O O O O O O O Hf Hf Hf Hf O O O O O O O Hf Hf Hf O O O O O Hf Hf O O O O Hf O Hf O O O Hf O Hf Hf O Hf O O Hf O O O O Hf Hf Hf O Hf O O O O O Hf O Hf O O O O O O Lu O O O La La O Lu Lu La O O Lu O O O La", "tags": "11010011101110000100101101000010011000100000001101111100010111110011101111111111112121212122211211222122222122221212212212121221212111212111122211111111111111111111", "positions_angstrom": [[0.851, 6.0, 10.587], [5.633, 7.441, 9.376], [6.332, 1.3, 5.049], [6.067, 4.754, 12.76], [5.314, 8.679, 8.256], [4.929, 1.329, 5.902], [4.807, 0.097, 12.303], [8.949, 4.62, 10.022], [1.494, 8.075, 12.594], [9.841, 3.925, 6.776], [2.718, 4.784, 16.397], [8.922, 8.598, 12.894], [5.785, 2.245, 11.187], [1.359, 10.039, 5.295], [8.41, 9.022, 7.243], [3.289, 8.158, 5.476], [5.456, 6.79, 6.272], [7.927, 5.265, 11.071], [3.045, 9.826, 7.488], [9.927, 9.384, 6.814], [3.873, 3.081, 12.751], [8.284, 3.799, 7.237], [5.239, 4.649, 10.624], [1.994, 9.582, 12.463], [10.483, 0.13, 5.94], [1.406, 1.003, 15.868], [7.74, 1.018, 5.823], [6.879, 6.454, 6.966], [4.402, 2.863, 5.982], [0.426, 1.409, 6.811], [1.234, 1.903, 11.207], [3.821, 6.833, 6.255], [3.861, 0.31, 5.212], [0.336, 4.876, 18.024], [9.561, 3.294, 10.79], [8.003, 7.577, 6.638], [0.567, 2.962, 7.202], [3.082, 6.84, 7.733], [0.055, 2.098, 10.148], [7.867, 2.301, 6.81], [8.279, 9.181, 8.835], [9.19, 0.723, 5.069], [6.716, 6.516, 8.586], [3.444, 5.372, 5.628], [4.472, 10.071, 8.262], [1.948, 3.514, 6.628], [8.146, 1.565, 15.241], [4.499, 0.174, 9.783], [2.856, 9.693, 5.858], [10.028, 5.759, 9.612], [7.03, 0.038, 10.656], [3.342, 5.769, 8.897], [6.224, 7.239, 10.959], [9.169, 0.862, 14.249], [8.104, 3.951, 8.829], [0.556, 2.949, 8.82], [3.469, 4.04, 6.578], [4.233, 6.776, 9.785], [7.447, 10.14, 6.605], [0.111, 0.425, 14.996], [6.395, 5.613, 11.332], [1.338, -0.048, 17.109], [5.122, 3.565, 11.886], [3.617, 7.123, 18.0], [3.98, 4.497, 8.083], [5.157, 0.792, 7.436], [2.066, 5.348, 9.731], [9.057, 9.034, 11.319], [5.559, 0.642, 10.981], [7.414, 4.981, 6.542], [8.53, 10.061, 10.19], [9.574, 0.795, 9.878], [9.103, 3.531, 18.43], [8.613, 4.357, 16.689], [7.466, 0.943, 19.665], [5.579, 7.463, 20.18], [7.539, 2.225, 18.163], [8.884, 4.988, 19.73], [8.943, 8.853, 16.454], [9.193, 4.541, 14.114], [2.533, 8.475, 16.231], [7.421, 7.105, 18.034], [2.092, 9.13, 23.808], [5.564, 5.007, 19.324], [2.09, 2.446, 22.282], [10.343, 3.628, 12.858], [5.59, 7.695, 22.288], [0.372, 6.298, 19.551], [3.84, 6.292, 21.802], [9.123, 7.468, 20.119], [9.092, 9.126, 23.813], [7.34, 8.814, 21.995], [2.09, 1.07, 23.755], [0.823, 6.573, 15.531], [2.303, 4.968, 19.567], [3.842, -0.219, 23.38], [2.313, 8.809, 18.32], [0.379, 0.947, 19.759], [2.091, 6.32, 23.758], [0.34, 8.813, 21.992], [0.343, 6.293, 21.801], [7.042, 9.915, 18.418], [0.34, 3.564, 21.99], [5.59, 2.447, 22.283], [7.342, -0.221, 23.381], [2.088, 3.878, 23.809], [7.339, 6.294, 21.802], [0.361, 7.87, 18.161], [3.839, 1.042, 21.799], [7.341, 5.03, 23.381], [0.343, 1.042, 21.797], [9.091, 2.446, 22.282], [9.07, 2.214, 20.227], [5.592, 3.875, 23.812], [1.968, -0.252, 19.747], [3.84, 5.03, 23.383], [7.342, 1.042, 21.798], [7.156, 6.106, 19.733], [0.341, 5.029, 23.38], [9.091, 6.317, 23.755], [8.771, 8.652, 18.352], [3.841, 3.564, 21.994], [2.087, 7.498, 20.099], [9.091, 7.696, 22.286], [5.591, 1.661, 20.093], [3.844, 8.816, 21.991], [9.091, 1.066, 23.751], [2.121, 2.299, 20.111], [2.092, 7.696, 22.285], [2.887, 6.682, 15.535], [0.342, -0.219, 23.378], [4.088, 9.904, 18.402], [3.952, 6.124, 19.709], [1.401, 2.576, 16.295], [5.59, 9.124, 23.817], [3.632, 2.256, 17.951], [9.091, 3.876, 23.81], [0.258, 2.364, 18.374], [3.746, 1.032, 19.546], [5.443, 3.332, 15.338], [2.029, 3.472, 18.227], [5.592, 1.064, 23.75], [7.341, 3.564, 21.992], [5.588, 6.315, 23.758], [4.979, 6.893, 15.223], [8.541, 9.952, 13.713], [9.324, -0.24, 19.482], [2.69, 0.976, 12.55], [-0.031, 8.167, 13.369], [1.364, 3.694, 14.043], [1.232, 7.502, 11.068], [7.065, 4.955, 15.108], [5.536, 8.368, 17.291], [2.663, 1.06, 14.773], [0.185, 4.633, 15.767], [3.272, 3.219, 15.004], [6.219, 1.402, 16.364], [7.738, 7.575, 13.266], [0.555, 5.204, 11.904], [0.322, 8.626, 15.725], [9.596, 1.761, 13.007], [5.698, 9.79, 15.446], [2.558, 7.26, 13.533], [5.569, 8.603, 13.638]]}, "run_times": ["melt and quench of 2 cells with the learned potential PET-MAD, 64 runs (164 atoms): 2,017 to 5,329 s each on 4 vCPUs (AMD EPYC, Intel Xeon).", "r²SCAN relaxation, 128 runs (164 atoms): 129 to 757 s each on 16 vCPUs (AMD EPYC, Intel Xeon).", "HSE06 single point, 4 runs (164 atoms): 446 to 732 s each on 16 vCPUs (AMD EPYC, Intel Xeon)."]}